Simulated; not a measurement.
{"material": "amorphous Hf₀.₆La₀.₄O₁.₅₄N₀.₁₇ on 4H-SiC", "family": "amorphous insulators on GaN and silicon carbide", "design": {"channel": "4H-SiC", "host": "Hf", "guest": "La", "share": 0.4, "nitrogen": 0.1}, "what": "band alignment of amorphous Hf₀.₆La₀.₄O₁.₅₄N₀.₁₇ on 4H-SiC(0001)", "method": "The line-up is the mean of 10 stacks in r²SCAN, and the insulator's edges are the median of 6 vibrating cells in dielectric-dependent PBE0. All were quenched with the learned potential PET-MAD. The channel's edges are HSE06's, with spin–orbit coupling. The code is our DFT code, but for the channel's lattice and spin–orbit shift and the permittivity, which are VASP's. The interfaces are abrupt, with no interlayer. A stack has a gap if r²SCAN gives it over 0.3 eV at its one k-point. The others are averaged in, and the barriers are unsound if they are the majority. The optical permittivity is from r²SCAN in VASP.", "check_against_measurements": {"summary": "Barriers for holes were compared with 18 photoemission values from three groups, mostly of simple oxides on GaN. A change of insulator within one group's values was 0.63 eV off, against 1.03 eV for predicting no change, but among the metal oxides alone it was hardly better than predicting no change. Barriers for electrons failed the same check (1.6 eV off, no better than no change), and oxynitrides, the interface's own dipole and the other properties are unchecked.", "properties": {"barrier for holes": {"bar": "missed, with an error in a change of 0.63 eV, where 0.5 was allowed and predicting no change gives 1.03", "least_change_taken_as_resolved": "0.65 eV"}}, "failed": {"barrier for electrons": "an error in a change of 1.63 eV, against a bar of 0.50 and 1.60 for predicting no change"}}, "known_limit": "Against 12 measured cases on GaN and SiC, ten of this method's conduction edges were within about 0.8 eV, as often high as low. MgO's was about 3 eV too low, and that of an oxide of Al and Ti 1.5 eV too high. So a change in the barrier for electrons between insulators was no better than predicting none.", "caveats": ["By our own rule, a cell is partly crystallised if its cations' strongest Bragg peak is over half a perfect crystal's. Glassy ones have 0.15 to 0.4 of it, and some lie between.", "The hybrid's gaps of these glasses can miss those of real films by about 2 eV either way. Silica's is 9.9 eV against a measured 8.9 (Afanas'ev and Stesmans, 2000), and MgO's barriers on GaN are 2.3 eV for holes and 0.1 for electrons, against a measured 1.2 and 2.8 (Supardan and colleagues, 2019)."], "against_photoemission": "This very pair wasn't compared. In the check's HfO₂ on 4H-SiC, the insulator's conduction edge over the channel's valence edge is 0.23 eV above one group's measured value, and the barrier for holes is 0.57 eV above one group's measured value. Nitrogen moves the valence edge, and this design may miss by another amount.", "percent_of_stacks_with_a_gap": 100.0, "channel_gap_ev": 3.137, "values": {"electron_barrier_ev": 0.445, "hole_barrier_ev": 1.259, "insulator_gap_ev": 4.841, "density_g_cm3": 7.912, "optical_permittivity": 4.41}, "standard_errors_of_sampling": {"electron_barrier_ev": 0.109, "hole_barrier_ev": 0.135, "insulator_gap_ev": 0.111, "density_g_cm3": 0.059, "optical_permittivity": 0.027}, "partly_crystallised_but_counted_with_the_rest": {"stacks": "0 of 10", "cells_of_the_glass": "0 of 6"}, "definitions": "The barrier for holes is the channel's valence edge less the insulator's, and that for electrons is the insulator's conduction edge less the channel's. By our own rule, the glass's valence edge passes over one filled level for every 20 anions, which in oxides usually puts it 0.2 to 0.7 eV under the highest, and with nitrogen can put it further. Its conduction edge passes over up to as many empty levels that are spread over fewer than ten atoms.", "run_times": ["r²SCAN and HSE06 on the channel's crystal in our DFT code (8 atoms): 8 s on 16 vCPUs (Intel Xeon).", "melt, quench and vibrations of the glass with PET-MAD, 6 runs (95 atoms): 2,082 to 2,188 s each on 4 vCPUs (AMD EPYC).", "r²SCAN relaxation of the glass in our DFT code, 6 runs (95 atoms): 188 to 1,425 s each on 16 vCPUs (AMD EPYC, Intel Xeon).", "levels of the glass in our DFT code, once with HSE06 and twice with dielectric-dependent PBE0, 6 runs (95 atoms): 432 to 1,003 s each on 16 vCPUs (AMD EPYC, Intel Xeon).", "melt and quench of the insulator on the channel with PET-MAD, 10 runs (269 atoms): 1,125 to 1,647 s each on 16 vCPUs (AMD EPYC).", "r²SCAN relaxation of the stack in our DFT code, 10 runs (365 atoms): 278 to 501 s each on 16 vCPUs (Intel Xeon)."]}